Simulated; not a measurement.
{"formula": "YPd7Ge2", "space_group": "I4/mmm", "property": "electric field gradients and quadrupole couplings", "method": {"name": "r²SCAN", "program": "our DFT code", "known_error": "In our tests on 74 crystals, 83 quadrupole couplings of various elements lay typically 10% from the measured ones, and within 25% four times in five, though small ones can be far off."}, "notes": ["The gradients are for atoms at rest. Vzz is the tensor's principal value of largest size. A coupling is the size of eQVzz/h, for the isotope's tabulated quadrupole moment Q (Stone, IAEA, INDC(NDS)-0833, 2021). A site's number counts its element's sites in the structure's order."], "caution": "Some of these results are doubtful; see the notes after them.", "values": {"sites": {"Y": {"Vzz_1e21_V_per_m2": -1.61, "asymmetry": 0.0}, "Pd1": {"Vzz_1e21_V_per_m2": -13.4, "asymmetry": 0.0, "isotope": "105Pd", "quadrupole_coupling_size_MHz": 214, "highest_NQR_line_MHz": 64.1}, "Pd2": {"Vzz_1e21_V_per_m2": 0.31, "asymmetry": 0.0, "isotope": "105Pd", "quadrupole_coupling_size_MHz": 5.01, "highest_NQR_line_MHz": 1.5}, "Pd3": {"Vzz_1e21_V_per_m2": -3.56, "asymmetry": 0.22, "isotope": "105Pd", "quadrupole_coupling_size_MHz": 56.9, "highest_NQR_line_MHz": 16.9}, "Ge": {"Vzz_1e21_V_per_m2": -1.15, "asymmetry": 0.0, "Vzz_axis": "along c", "isotope": "73Ge", "quadrupole_coupling_size_MHz": 5.45, "highest_NQR_line_MHz": 0.908}}}, "structure": {"cell": {"a": 4.057, "c": 20.315}, "sites": [["Y", "2a", 0, 0, 0], ["Pd", "2b", 0, 0, 0.5], ["Pd", "4d", 0, 0.5, 0.25], ["Pd", "8g", 0, 0.5, 0.1043], ["Ge", "4e", 0, 0, 0.3253]], "relaxed_in": "r²SCAN", "starting_structure": "a calculated one from the Alexandria database"}, "ground_state": {"method": "r²SCAN", "program": "our DFT code", "energy_above_hull_meV_per_atom": 31, "magnetic_order": "none"}, "notes_on_the_results": {"notes": ["By Löwdin's projections, Ge's p orbital along the axis of Vzz holds 0.98 electrons, and the two across it 0.93 each on average. These counts move charge from anions to cations, so they compare only between sites with like neighbours, and to about 0.03 electron. In our tests an imbalance of under 0.2 electron followed the gradient poorly.", "The gradient at Pd1, Pd2 and Pd3 is what is left of large parts that cancel. In our repeats of gradients over 0.3 × 10²¹ V/m² that passed our other checks, our DFT code's and VASP's sizes differed by over a quarter at 3 of 36 sites of Pd and 12 of 55 of Pt.", "At Y, Pd1, Pd2 and Pd3, a coarser mesh of k-points may change the gradient by up to a quarter, or by 0.04 × 10²¹ V/m² where it is small."]}, "run_times": {"this_property": ["Our DFT code, r²SCAN single point with electric field gradients (10 atoms, 2,352 k-points): 13 s on 16 vCPUs (AMD EPYC).", "Our DFT code, r²SCAN single point with electric field gradients (10 atoms, 1,152 k-points): 25 s on 4 vCPUs (AMD EPYC).", "Our DFT code, r²SCAN single point (10 atoms, 576 k-points): 24 s on 4 vCPUs (AMD EPYC).", "Together these used 6.7 vCPU-minutes."]}}